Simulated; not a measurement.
{"material": "amorphous SiO₂/largely crystalline HfO₂ with an oxide layer of Lu, at 3.6×10¹⁴ cations/cm²", "family": "thinner and thicker dipole layers between amorphous silica and largely crystalline hafnia", "design": {"dopant": "Lu", "codopant": null, "share": 50, "cations": 4}, "added_cations_1e14_per_cm2": {"Lu": 3.63}, "method": "Learned potentials made this structure. NEP89 quenched the two films, and PET-MAD relaxed them, and then, with every mass set to 25 u, melted the middle of the stack at 5000 K, held it at 3200 K for 4.5 ps, cooled it to 1400 K in 9 ps and then to 100 K, and relaxed it. r²SCAN at 500 eV (PAW, Γ point, dipole correction) then relaxed it for up to 12 steps, towards 0.12 eV/Å. Atoms tagged 0 stayed where the potentials put them, and those tagged 2 moved as one body. The undoped stacks' and crystalline oxides' values were calculated beforehand in the DFT code, with the same PAW files. A threshold shift is the vacuum step of a blank, which is the same stack with a layer of HfO₂, less this stack's. The blank's layer has as many cations as this one. What HSE06 adds to the blank is taken from a blank with eight. No cell was tested for whether bonds still join the silica to the hafnia.", "check_against_measurements": "At this dose the method failed its check. With La, Al and Y, mean shifts from the blank were 0.165 V off, where predicting no shift gives 0.166, though the three came out in the measured order. From the stack with no layer, which wasn't the check's zero, they were 0.05 V off. The measured values were interpolated or scaled from other doses, and the other elements and quantities are unchecked at this one. No measured shift was compared for Lu.", "limits": "There is no silicon channel, gate metal or fixed charge, and the layer was put at the interface by hand. The potentials have no explicit long-range electrostatics. PET-MAD's energies favour large dipoles more than r²SCAN's do, so it probably exaggerates differences between layers. The slab's free faces can set its gap. The melt's height is fixed by an assumed volume for each oxide, which the added thickness mostly repeats.", "note": "This is one small glass. Its step scatters from glass to glass by 0.6 to 1.2 V, depending on the layer, so only the mean of many is a prediction. A state's shares are as the DFT code divides it among the atoms, and another division would give other shares.", "zero_of_the_shifts": "The blank only adds HfO₂ to HfO₂, which should shift nothing, yet its vacuum step lies 0.21 ± 0.05 V from that of the stack with no layer, for an unknown cause. So the zero of these shifts is unsure by about that much, and those from the blank were mostly more negative than the measured ones. This layer's mean shift is negative from the blank and positive from the stack with no layer, so the calculation doesn't show which way it moves a threshold.", "threshold_shift_of_all_cells_V": {"mean": -0.047, "standard_error": 0.087, "cells": 128, "mean_from_the_stack_with_no_layer": 0.166}, "r2SCAN": {"vacuum_step_hafnia_less_silica_eV": -2.442, "slab_gap_eV": 3.265, "highest_filled_state_shares": {"Si": 0.02, "O": 0.9, "Hf": 0.0, "Lu": 0.08}, "lowest_empty_state_shares": {"Si": 0.0, "O": 0.39, "Hf": 0.61, "Lu": 0.0}, "threshold_shift_V": 0.884, "largest_force_left_eV_per_angstrom": 0.063, "dopants": {"Lu": {"effective_coordination_number": 5.01, "oxygen_bond_angstrom": 2.169, "share_of_its_oxygens_on_Si": 0.65, "share_of_its_oxygens_on_Hf": 0.41}}, "Si_O_Si_bridges": 43, "oxygens_on_one_Si": 10, "O_O_bonds": 0}, "structure_from_the_learned_potentials": {"cell_angstrom": [10.5, 10.5, 28.0], "elements": "Si O Si O Si O Si Si O O O Si O Si O O O Si O O O O Si O Si O O O O Si O O O O O O Si Si Si Si Si O O O O O Si O O O O O O O O O Si O O O Si Si O O O Si O Si O O Si Si O O Hf Hf O O Hf O Hf O O O O Hf Hf O Hf O Hf O O Hf O O O O O Hf O Hf O O O O Hf O O O O Hf O O Hf O O Hf Hf O O Hf O Hf Hf O Hf O O O Hf O O O Hf O O O O O O Hf Hf O O Lu O O O O O Lu Lu Lu", "tags": "0101000011111101111111011001100100101110100001111000001000010100110100101212211221211221122211122111212111112212111122111222121212212212221212221111111111", "positions_angstrom": [[3.743, 9.258, 7.547], [3.918, 2.91, 13.486], [0.996, 9.025, 6.705], [2.521, 2.171, 10.288], [5.669, 6.847, 7.713], [3.729, 0.395, 7.76], [1.188, 6.043, 6.386], [9.689, 3.949, 6.154], [0.331, 1.56, 11.799], [4.738, 7.893, 14.712], [2.7, 0.817, 12.597], [8.606, 0.233, 9.174], [1.382, 7.674, 10.548], [0.291, 4.745, 11.942], [6.398, 7.084, 9.138], [7.837, 6.151, 13.142], [4.143, 4.12, 11.06], [4.397, 7.049, 13.367], [0.074, 4.673, 10.317], [8.337, 9.084, 8.825], [4.158, 5.407, 13.632], [1.648, 4.021, 12.342], [3.985, 4.706, 6.507], [5.138, 0.554, 13.857], [1.795, 1.097, 11.264], [5.349, 4.508, 5.581], [6.988, 3.467, 7.415], [8.971, 0.137, 10.742], [0.964, 9.891, 15.452], [10.188, 5.199, 8.82], [9.614, 4.097, 7.782], [9.591, 10.412, 13.499], [8.946, 6.193, 9.104], [3.477, 3.138, 6.746], [0.97, 8.892, 12.857], [4.702, 2.614, 8.827], [4.63, 4.186, 12.627], [7.176, 7.425, 12.454], [4.081, 2.661, 10.331], [4.295, 1.884, 7.443], [4.214, 1.363, 12.866], [2.595, 9.152, 6.398], [4.532, 5.652, 7.758], [8.241, 4.316, 5.449], [0.747, 9.041, 8.316], [0.448, 6.334, 12.515], [1.483, 7.541, 12.154], [6.17, 3.947, 12.617], [7.957, 7.711, 11.047], [8.18, 1.117, 6.411], [0.695, 7.567, 6.039], [9.844, 1.242, 8.42], [0.072, 10.287, 6.217], [0.232, 5.026, 5.568], [1.663, 10.245, 10.416], [2.716, 5.594, 5.982], [6.854, 4.629, 6.264], [5.634, 1.477, 6.63], [7.288, 1.22, 8.822], [4.836, 1.62, 11.364], [9.772, 1.103, 6.769], [9.417, 0.852, 12.122], [5.046, 8.304, 7.21], [3.22, 8.6, 8.94], [7.343, 8.725, 13.349], [7.972, 7.524, 9.462], [6.85, 6.189, 6.773], [1.756, 8.895, 9.569], [0.929, 5.877, 7.997], [10.278, 2.436, 5.97], [0.16, 9.362, 14.151], [7.044, 1.832, 7.326], [7.011, 1.994, 15.249], [3.213, 3.134, 20.538], [5.789, 1.281, 16.568], [1.965, 6.625, 22.125], [6.068, 4.88, 22.548], [0.703, 5.07, 15.321], [3.146, 10.3, 18.385], [0.818, 4.876, 22.551], [1.965, 3.128, 22.124], [2.17, 1.698, 17.828], [8.463, 3.127, 20.539], [6.71, 9.915, 16.195], [9.657, 4.238, 12.994], [9.876, 8.376, 21.02], [7.215, 3.128, 22.125], [4.059, 8.36, 18.595], [3.524, 3.125, 18.401], [0.82, 8.376, 22.545], [4.627, 8.38, 21.02], [5.742, 10.129, 20.735], [4.482, 4.884, 18.96], [6.054, 5.011, 16.632], [4.282, 10.247, 16.749], [0.82, 1.378, 22.548], [8.462, 6.631, 20.538], [9.599, 1.332, 18.926], [9.446, 6.586, 16.887], [5.351, 8.369, 16.566], [3.261, 4.881, 22.497], [8.069, 6.814, 18.394], [0.491, 6.624, 20.735], [4.836, 3.189, 16.798], [1.448, 6.992, 17.522], [9.53, 8.379, 18.787], [8.149, 10.174, 18.405], [6.96, 8.558, 18.571], [0.493, 3.128, 20.734], [3.211, 10.127, 20.537], [8.137, 1.636, 12.666], [9.878, 4.876, 21.022], [2.126, 4.571, 18.058], [6.808, 6.919, 16.748], [0.484, 1.16, 16.796], [9.374, 10.216, 16.849], [8.512, 1.381, 22.496], [1.964, 10.126, 22.122], [0.114, 8.469, 16.927], [1.319, 9.802, 17.911], [4.377, 6.339, 16.778], [9.878, 1.378, 21.021], [6.069, 1.378, 22.55], [7.213, 6.629, 22.124], [8.536, 3.091, 18.452], [3.262, 8.378, 22.495], [3.212, 6.441, 18.353], [3.261, 1.38, 22.49], [7.58, 4.719, 15.44], [8.509, 4.879, 22.493], [4.627, 4.879, 21.021], [9.632, 4.903, 18.944], [8.512, 8.379, 22.497], [8.461, 10.13, 20.539], [0.367, 5.068, 17.261], [5.741, 3.128, 20.736], [3.212, 6.628, 20.538], [6.07, 8.381, 22.547], [7.143, 1.509, 18.065], [0.489, 10.127, 20.735], [7.194, 4.75, 18.231], [4.629, 1.378, 21.019], [7.215, 10.128, 22.126], [5.741, 6.63, 20.733], [9.988, 3.121, 17.089], [7.22, 0.09, 14.075], [2.994, 7.415, 12.655], [9.964, 8.083, 14.889], [0.978, 2.014, 15.158], [4.48, 1.359, 18.914], [5.561, 7.155, 12.255], [1.896, 3.608, 14.312], [9.326, 6.053, 14.538], [7.768, 3.485, 13.684]]}, "structure_after_r2SCAN": {"cell_angstrom": [10.5, 10.5, 28.0], "elements": "Si O Si O Si O Si Si O O O Si O Si O O O Si O O O O Si O Si O O O O Si O O O O O O Si Si Si Si Si O O O O O Si O O O O O O O O O Si O O O Si Si O O O Si O Si O O Si Si O O Hf Hf O O Hf O Hf O O O O Hf Hf O Hf O Hf O O Hf O O O O O Hf O Hf O O O O Hf O O O O Hf O O Hf O O Hf Hf O O Hf O Hf Hf O Hf O O O Hf O O O Hf O O O O O O Hf Hf O O Lu O O O O O Lu Lu Lu", "tags": "0101000011111101111111011001100100101110100001111000001000010100110100101212211221211221122211122111212111112212111122111222121212212212221212221111111111", "positions_angstrom": [[3.743, 9.258, 7.547], [4.197, 2.91, 13.388], [0.996, 9.025, 6.705], [2.514, 2.213, 10.238], [5.669, 6.847, 7.713], [3.729, 0.395, 7.76], [1.188, 6.043, 6.386], [9.689, 3.949, 6.154], [0.362, 1.619, 11.729], [4.776, 7.921, 14.595], [2.75, 0.891, 12.555], [8.603, 0.231, 9.158], [1.397, 7.665, 10.502], [0.349, 4.743, 11.933], [6.398, 7.084, 9.138], [7.857, 6.187, 13.205], [4.156, 4.147, 10.997], [4.456, 7.042, 13.273], [0.113, 4.676, 10.313], [8.332, 9.084, 8.818], [4.282, 5.381, 13.546], [1.711, 4.04, 12.358], [3.985, 4.706, 6.507], [5.244, 0.446, 13.651], [1.828, 1.135, 11.227], [5.349, 4.508, 5.581], [6.988, 3.467, 7.415], [8.977, 0.149, 10.724], [1.149, 10.072, 15.278], [10.188, 5.199, 8.82], [9.614, 4.097, 7.782], [9.675, 10.461, 13.417], [8.946, 6.193, 9.104], [3.477, 3.138, 6.746], [1.083, 8.94, 12.756], [4.702, 2.614, 8.827], [4.81, 4.201, 12.485], [7.23, 7.445, 12.451], [4.072, 2.682, 10.293], [4.295, 1.884, 7.443], [4.308, 1.34, 12.764], [2.595, 9.152, 6.398], [4.532, 5.652, 7.758], [8.241, 4.316, 5.449], [0.747, 9.041, 8.316], [0.48, 6.356, 12.489], [1.524, 7.545, 12.097], [6.35, 4.082, 12.341], [8.005, 7.708, 11.045], [8.18, 1.117, 6.411], [0.695, 7.567, 6.039], [9.844, 1.242, 8.42], [0.072, 10.287, 6.217], [0.232, 5.026, 5.568], [1.694, 10.265, 10.403], [2.716, 5.594, 5.982], [6.854, 4.629, 6.264], [5.634, 1.477, 6.63], [7.288, 1.22, 8.822], [4.864, 1.619, 11.252], [9.772, 1.103, 6.769], [9.457, 0.913, 12.056], [5.046, 8.304, 7.21], [3.22, 8.6, 8.94], [7.398, 8.732, 13.37], [7.976, 7.524, 9.455], [6.85, 6.189, 6.773], [1.762, 8.912, 9.558], [0.929, 5.877, 7.997], [10.278, 2.436, 5.97], [0.306, 9.467, 14.044], [7.044, 1.832, 7.326], [7.04, 2.042, 15.15], [3.593, 3.232, 20.411], [5.999, 1.354, 16.613], [2.344, 6.724, 21.998], [6.447, 4.979, 22.422], [0.922, 5.216, 15.18], [3.419, 10.396, 18.285], [1.197, 4.975, 22.424], [2.344, 3.226, 21.998], [2.385, 1.75, 18.002], [8.842, 3.226, 20.412], [6.904, 9.977, 16.209], [9.691, 4.285, 12.965], [10.256, 8.474, 20.894], [7.594, 3.227, 21.998], [4.355, 8.436, 18.404], [3.763, 3.214, 18.301], [1.2, 8.475, 22.418], [5.006, 8.478, 20.893], [6.121, 10.228, 20.608], [4.801, 4.988, 18.816], [6.254, 5.102, 16.703], [4.462, 10.364, 16.605], [1.199, 1.477, 22.421], [8.841, 6.73, 20.411], [9.957, 1.445, 18.804], [9.667, 6.662, 16.775], [5.476, 8.447, 16.385], [3.64, 4.98, 22.37], [8.347, 6.933, 18.326], [0.87, 6.723, 20.608], [5.057, 3.282, 16.728], [1.698, 7.075, 17.401], [9.892, 8.476, 18.666], [8.461, 10.276, 18.309], [7.351, 8.66, 18.652], [0.872, 3.227, 20.607], [3.59, 10.226, 20.41], [8.204, 1.714, 12.632], [10.257, 4.975, 20.895], [2.407, 4.662, 17.912], [6.936, 7.051, 16.792], [0.824, 1.272, 16.741], [9.648, 10.316, 16.742], [8.891, 1.48, 22.369], [2.343, 10.225, 21.995], [0.375, 8.57, 16.797], [1.633, 9.878, 17.717], [4.541, 6.384, 16.62], [10.257, 1.477, 20.894], [6.448, 1.477, 22.423], [7.592, 6.728, 21.997], [8.847, 3.198, 18.328], [3.641, 8.477, 22.368], [3.46, 6.525, 18.226], [3.641, 1.479, 22.363], [7.707, 4.758, 15.464], [8.888, 4.978, 22.366], [5.006, 4.978, 20.894], [10.008, 4.962, 18.835], [8.892, 8.477, 22.37], [8.841, 10.228, 20.412], [0.64, 5.177, 17.115], [6.12, 3.227, 20.609], [3.591, 6.727, 20.411], [6.449, 8.48, 22.42], [7.476, 1.624, 17.99], [0.868, 10.226, 20.608], [7.517, 4.872, 18.234], [5.009, 1.477, 20.892], [7.595, 10.227, 21.999], [6.12, 6.729, 20.606], [10.233, 3.212, 16.913], [7.312, 0.144, 14.014], [3.025, 7.341, 12.603], [10.168, 8.176, 14.809], [1.711, 2.257, 15.364], [4.836, 1.448, 18.754], [5.621, 7.183, 12.177], [2.327, 3.877, 14.284], [9.49, 6.136, 14.457], [7.798, 3.589, 13.632]]}, "run_times": ["melt and quench of 2 cells with the learned potential PET-MAD, 64 runs (154 atoms): 1,735 to 4,875 s each on 4 vCPUs (AMD EPYC, Intel Xeon).", "r²SCAN relaxation, 128 runs (154 atoms): 93 to 988 s each on 16 vCPUs (AMD EPYC, Intel Xeon).", "HSE06 single point, 4 runs (154 atoms): 385 to 633 s each on 16 vCPUs (AMD EPYC, Intel Xeon)."]}